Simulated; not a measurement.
{"reaction": "AsEt3 + H2O → AsEt2(OH) + C2H6", "what": "Exchange of Et in triethylarsine with H2O, in the gas", "ligands": {"Et": "ethyl", "OH": "hydroxo"}, "about": "Each species is calculated as one uncharged molecule in vacuum, in its lowest form found, whatever its form in a real solid, liquid or vapour. Molecules are chosen to fill series, and some have never been made.", "series": ["Exchange of Et in MEt3 with H2O, in the gas", "Exchange of X in AsX3 with H2O, in the gas", "Exchange of Et in AsEt3 with a co-reactant, in the gas"], "method": {"program": "The DFT code, in Gaussian basis sets, with all electrons and scalar relativity (X2C).", "structures": "Shapes, conformers and spins were searched with the learned potential OrbMol-v2. The lowest few of each spin were then relaxed in PBE0-D3(BJ), which also gave the harmonic vibrations. That used x2c-TZVPPall on C and H, and the energies' basis on other atoms.", "energies": "Single points on those structures, each with a search for lower electronic states, in x2c-TZVPPall (quadruple zeta from K on) with added diffuse functions, and with no counterpoise correction. Open shells are unrestricted, and so is a singlet where that lowers it. Each species has the spin that is lowest in ωB97M-V, which is the main method. ωB97M(2) is a double hybrid.", "CCSD(T)": "On restricted Hartree–Fock orbitals, in x2c-TZVPPall, plus MP2's change on going to x2c-QZVPPall with added diffuse functions. Hf to Hg instead have cc-pwCVTZ-PP and cc-pwCVQZ-PP, with core potentials. The valence is correlated, with any shells just under it, and the rest is frozen. It isn't extrapolated to a complete basis.", "thermal_terms": "An ideal gas at 1 bar, of rigid rotors with PBE0-D3(BJ)'s unscaled harmonic vibrations. The entropy of modes under about 100 cm⁻¹ is damped by Grimme's formula. Only one conformer counts, so entropies and free energies of floppy molecules are rough. All the methods share these terms, and the spin–orbit shift.", "charges_and_bond_orders": "Intrinsic charges and spin populations come from the DFT code's own form of intrinsic atomic orbitals, and bond orders are Wiberg–Mayer indices in similar orbitals.", "spin_orbit_coupling": "Only degenerate radicals' first-order lowering is counted, from their PBE0 orbitals, or for a free atom from the DFT code's built-in PBE atom."}, "check_against_measurements": "This reaction counts as unchecked, as the check had too few cases like it. On 30 measured exchange enthalpies (nearly all the mean, per ligand, of replacing all of a centre's halides, methyls or hydrides with HF or water), ωB97M-V is off by a mean of 5 kJ/mol (11%), and passes the marks that were set beforehand.", "check_of_the_search": "Of 139 random reactions that were searched again, with 2.5 times the effort and other random starts, 0 of 263 species and 2 of 32 saddles came out over 4 kJ/mol lower. The largest fall in a barrier was 41 kJ/mol (13%). The reaction enthalpies moved by a mean of 0.1 kJ/mol (0.04%). That leaves out 1 whose repeat hadn't ended.", "products_less_reactants": {"enthalpy_at_298_K_kJ_per_mol": {"ωB97M-V": -25.4, "PBE0-D3(BJ)": -19.8, "r²SCAN-D4": -29.6, "ωB97M(2)": -24.9, "CCSD(T)": -17.7}, "agreement": "The 5 values agree on its sign. They span 12 kJ/mol, or 47% of ωB97M-V's.", "its_parts_kJ_per_mol": {"ωB97M-V electronic energy": -25.9, "spin–orbit shift": 0.0, "PBE0-D3(BJ) zero-point energy": 3.1, "heating to 298 K": -2.7}, "PBE0-D3(BJ)_entropy_at_298_K_J_per_mol_K": 9, "ωB97M-V_Gibbs_energy_at_1_bar_kJ_per_mol": {"298 K": -28, "500 K": -30, "700 K": -32}, "D3(BJ)_dispersion's_part_of_PBE0's_value_kJ_per_mol": 8.2}, "barrier": {"path": "One step, in the reactant's spin, in which one molecule of the co-reactant binds to the centre, and passes a hydrogen to the leaving ligand's donor atom. No other mechanism was searched, and one may be faster. Any complex of the two reactants isn't calculated here. Where a Lewis acid meets a base such as NH3 or H2O, the barrier from their complex can be higher by 100 kJ/mol or more.", "search": "It's the lowest found in 32 tries with the learned potential OrbMol-v2, refined in PBE0-D3(BJ). Only the potential's own saddle, which lies close by, was followed downhill to both sides.", "check_against_measurements": "This kind of step is unchecked, as the check had no such case. A check on 9 measured activation energies (of β-hydride elimination from alkyls of B, Al and Ga, and of the decay of SiH4, Si2H6 and GeH4) missed its marks, as only 5 gave a saddle in PBE0. With ωB97M-V added for such saddles, 9 of the same cases give one, and ωB97M-V is off by a mean of 10 kJ/mol (6.3%), and most on Si2H6, whose saddle lies under its products. Its changes between like molecules are 83% off, and too few are clear for a verdict.", "from_the_separate_reactants_to_the_saddle_without_tunnelling": {"enthalpy_at_298_K_kJ_per_mol": {"ωB97M-V": 259.7, "PBE0-D3(BJ)": 248.3, "r²SCAN-D4": 234.3, "ωB97M(2)": 266.0, "CCSD(T)": 271.5}, "agreement": "The 5 values agree on its sign. They span 37 kJ/mol, or 14% of ωB97M-V's.", "its_parts_kJ_per_mol": {"ωB97M-V electronic energy": 271.6, "spin–orbit shift": 0.0, "PBE0-D3(BJ) zero-point energy": -7.2, "heating to 298 K": -4.7}, "PBE0-D3(BJ)_entropy_at_298_K_J_per_mol_K": -145, "ωB97M-V_Gibbs_energy_at_1_bar_kJ_per_mol": {"298 K": 303, "500 K": 332, "700 K": 360}, "D3(BJ)_dispersion's_part_of_PBE0's_value_kJ_per_mol": -8.2}, "saddle_in_PBE0-D3(BJ)": {"imaginary_wavenumber_cm⁻¹": 1428, "breaking": [{"bond": "O–H", "length_Å": 1.319, "order": 0.3}, {"bond": "As–C", "length_Å": 2.521, "order": 0.31}], "forming": [{"bond": "C–H", "length_Å": 1.305, "order": 0.48}, {"bond": "As–O", "length_Å": 2.222, "order": 0.37}], "moving_hydrogen's_intrinsic_charge_e": 0.27, "centre's_intrinsic_charge_e": 0.74, "atoms_Å": "As 0.000 0.000 0.000; C 1.506 -0.376 -2.788; C 1.290 -1.377 -1.672; H 0.663 0.311 -2.898; H 1.648 -0.867 -3.754; H 2.392 0.235 -2.599; H 0.422 -2.014 -1.821; H 2.150 -2.059 -1.605; C -0.126 -0.502 2.877; C -0.576 -1.063 1.544; H 0.961 -0.448 2.915; H -0.468 -1.135 3.699; H -0.527 0.500 3.046; H -1.664 -1.139 1.479; H -0.171 -2.065 1.380; C -2.698 0.223 -0.812; C -1.510 -0.668 -1.141; H -2.982 0.165 0.242; H -3.577 -0.063 -1.396; H -2.486 1.271 -1.036; H -1.718 -1.718 -0.928; H -1.242 -0.573 -2.193; O 2.020 -0.583 0.719; H 1.666 -0.972 -0.490; H 2.575 0.201 0.697"}}, "rates": {"method": "Transition-state theory for this one path, with no tunnelling or recrossing, for a free precursor molecule in 100 Pa of the co-reactant. It's capped where the step or its reverse would outrun the collisions of hard spheres 5 Å across. Where the two bind by over about 90 kJ/mol, most of the precursor can be held as their complex, and reacts more slowly than this. It's the forward rate alone, in the high-pressure limit, so a small molecule at a reactor's pressure can be far slower, and a surface far faster. The rates aren't checked against measurements, and an error of 10 kJ/mol changes one 8-fold at 300 °C. The methods share their entropies, whose error can be tenfold too, and isn't in the spread.", "200 °C": {"log10_of_the_rate_per_s": {"ωB97M-V": -26.2, "PBE0-D3(BJ)": -25.0, "r²SCAN-D4": -23.4, "ωB97M(2)": -26.9, "CCSD(T)": -27.5}, "spread_across_methods_in_powers_of_ten": 4.1, "in_ωB97M-V": {"set_by": "the saddle", "ΔH_kJ_per_mol": 261, "log10_of_the_prefactor_of_exp(−ΔH/RT)_per_s": 2.5}}, "300 °C": {"log10_of_the_rate_per_s": {"ωB97M-V": -21.1, "PBE0-D3(BJ)": -20.1, "r²SCAN-D4": -18.8, "ωB97M(2)": -21.7, "CCSD(T)": -22.2}, "spread_across_methods_in_powers_of_ten": 3.4, "in_ωB97M-V": {"set_by": "the saddle", "ΔH_kJ_per_mol": 262, "log10_of_the_prefactor_of_exp(−ΔH/RT)_per_s": 2.7}}, "400 °C": {"log10_of_the_rate_per_s": {"ωB97M-V": -17.5, "PBE0-D3(BJ)": -16.6, "r²SCAN-D4": -15.5, "ωB97M(2)": -18.0, "CCSD(T)": -18.4}, "spread_across_methods_in_powers_of_ten": 2.9, "in_ωB97M-V": {"set_by": "the saddle", "ΔH_kJ_per_mol": 263, "log10_of_the_prefactor_of_exp(−ΔH/RT)_per_s": 2.9}}}, "species": [{"species": "AsEt3", "name": "triethylarsine", "formula": "C6H15As", "spin": "singlet", "starts_relaxed": {"by the learned potential": 32, "by DFT, until clearly higher": 3}, "in_PBE0-D3(BJ)": {"bonds_to_the_centre": [{"ligand": "Et", "count": 3, "distances_Å": {"As–C": 1.973}, "bond_order": 0.96, "relaxed_force_constant_N_per_m": 236, "ligand's_intrinsic_charge_e": -0.17}], "angles_degrees": {"C–As–C": [97]}, "centre's_charge_e": {"intrinsic": 0.51, "Bader": 0.85}, "dipole_moment_D": 1.09, "highest_filled_level_eV": -6.38, "orbital_gap_eV": 6.25, "zero_point_energy_kJ_per_mol": 517.4, "entropy_at_298_K_J_per_mol_K": 426, "strongest_harmonic_infrared_bands_[cm⁻¹,km/mol]": [[578, 29], [1494, 36], [3044, 169], [3109, 65], [3122, 105]], "atoms_Å": "As 0.000 0.000 0.000; C 1.709 -0.875 -2.191; C 1.211 -1.319 -0.828; H 0.887 -0.755 -2.900; H 2.402 -1.604 -2.619; H 2.231 0.082 -2.130; H 0.684 -2.275 -0.888; H 2.049 -1.449 -0.139; C 0.626 -1.063 2.639; C -0.471 -1.069 1.590; H 1.550 -1.504 2.259; H 0.334 -1.635 3.524; H 0.858 -0.046 2.964; H -1.389 -0.639 1.994; H -0.702 -2.086 1.262; C -2.827 0.333 -0.620; C -1.599 -0.439 -1.067; H -3.097 0.096 0.412; H -3.694 0.100 -1.243; H -2.659 1.411 -0.675; H -1.764 -1.519 -1.008; H -1.357 -0.202 -2.106"}}, {"species": "H2O", "name": "water", "formula": "H2O", "smiles": "O", "spin": "singlet"}, {"species": "AsEt2(OH)", "name": "diethyl(hydroxy)arsine", "formula": "C4H11AsO", "spin": "singlet", "starts_relaxed": {"by the learned potential": 32, "by DFT, until clearly higher": 3}, "in_PBE0-D3(BJ)": {"bonds_to_the_centre": [{"ligand": "Et", "count": 2, "distances_Å": {"As–C": 1.96}, "bond_order": 0.94, "relaxed_force_constant_N_per_m": 239, "ligand's_intrinsic_charge_e": -0.17}, {"ligand": "OH", "count": 1, "distances_Å": {"As–O": 1.814}, "bond_order": 0.81, "relaxed_force_constant_N_per_m": 328, "ligand's_intrinsic_charge_e": -0.42}], "angles_degrees": {"C–As–C": [97], "C–As–O": [96]}, "centre's_charge_e": {"intrinsic": 0.76, "Bader": 1.15}, "dipole_moment_D": 0.81, "highest_filled_level_eV": -6.71, "orbital_gap_eV": 6.41, "zero_point_energy_kJ_per_mol": 381.1, "entropy_at_298_K_J_per_mol_K": 395, "strongest_harmonic_infrared_bands_[cm⁻¹,km/mol]": [[646, 74], [1034, 58], [3043, 78], [3126, 51], [3913, 86]], "atoms_Å": "As 0.000 0.000 0.000; C 0.832 -0.738 -2.673; C -0.165 -1.124 -1.597; H 0.688 0.294 -3.002; H 0.740 -1.380 -3.552; H 1.855 -0.830 -2.303; H -1.195 -1.022 -1.950; H -0.023 -2.158 -1.274; C -1.165 -0.587 2.585; C -1.205 -1.043 1.139; H -0.157 -0.686 2.993; H -1.833 -1.184 3.210; H -1.465 0.458 2.684; H -2.208 -0.938 0.713; H -0.909 -2.090 1.042; O 1.530 -0.761 0.606; H 2.153 -0.067 0.825"}}, {"species": "C2H6", "name": "ethane", "formula": "C2H6", "smiles": "CC", "spin": "singlet"}], "run_times": ["search over shapes, conformers and spins, with the learned potential OrbMol-v2, 4 runs (3 to 22 atoms): 12 to 141 s each on 4 vCPUs (AMD EPYC, Intel Xeon).", "PBE0-D3(BJ) relaxations and vibrations, in the DFT code, 2 runs (17 to 22 atoms): 101 to 126 s each on 8 vCPUs (AMD EPYC).", "single points in four functionals, with PBE0's charges and bond orders, in the DFT code, 3 runs (17 to 25 atoms): 60 to 102 s each on 8 vCPUs (AMD EPYC).", "PBE0-D3(BJ) relaxations and vibrations, in the DFT code, 2 runs (3 to 8 atoms): 7 to 12 s each on 4 vCPUs (AMD EPYC).", "single points in four functionals, with PBE0's charges and bond orders, in the DFT code, 2 runs (3 to 8 atoms): 13 to 19 s each on 4 vCPUs (AMD EPYC).", "CCSD(T) in a triple-zeta basis, and MP2 in a quadruple-zeta one, in the DFT code, 2 runs (22 to 25 atoms): 159 to 365 s each on 32 vCPUs (AMD EPYC).", "CCSD(T) in a triple-zeta basis, and MP2 in a quadruple-zeta one, in the DFT code, 2 runs (3 to 8 atoms): 3 to 8 s each on 4 vCPUs (AMD EPYC).", "CCSD(T) in a triple-zeta basis, and MP2 in a quadruple-zeta one, in the DFT code (17 atoms): 120 s on 16 vCPUs (AMD EPYC).", "search for the saddle point, with the learned potential OrbMol-v2 (25 atoms): 348 s on 4 vCPUs (Intel Xeon).", "PBE0-D3(BJ) saddle search and vibrations, in the DFT code (25 atoms): 115 s on 8 vCPUs (AMD EPYC)."]}